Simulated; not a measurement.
{"formula": "BaI2", "space_group": "Pnma", "property": "relaxed structure and ground state", "method": {"name": "BEEF-vdW", "program": "VASP 6.6.1", "in_general": "The crystal is relaxed with density functional theory in VASP, a plane-wave PAW code, using BEEF-vdW, a nonlocal van der Waals functional that was trained on molecules, solids and surfaces, with spin. DFT starts from a learned potential's guess (PET-MAD or PET-OMat) where that lies near the starting structure, and from the starting structure too where the guess goes far. A few collinear magnetic orders are tried wherever a moment survives, and the relaxation keeps the starting symmetry unless such an order lowers it. All this is at 0 K, for perfectly ordered crystals, without zero-point energy, spin–orbit coupling or a Hubbard U. VASP gives the energies, forces and stresses, and our own optimiser moves the atoms and the cell, with the stress corrected for the finite cutoff.", "caveats": ["Spin–orbit coupling, which is left out, may narrow this gap. In our tests on 207 iodides, pooled over methods from PBE and r²SCAN to hybrids and G₀W₀, it took 0.2 eV off the gap in the median, and up to 0.5."]}, "structure": {"cell": {"a": 9.072, "b": 5.459, "c": 10.913}, "sites": [["Ba", "4c", 0.2447, 0.25, 0.1116], ["I", "4c", 0.0208, 0.25, 0.8355], ["I", "4c", 0.1422, 0.25, 0.4252]], "relaxed_in": "BEEF-vdW", "starting_structure": "a measured one from the Crystallography Open Database", "before_relaxation": {"space_group": "Pnma", "cell": {"a": 8.922, "b": 5.304, "c": 10.695}, "sites": [["Ba", "4c", 0.2366, 0.25, 0.1215], ["I", "4c", 0.029, 0.25, 0.8387], ["I", "4c", 0.1393, 0.25, 0.4265]]}}, "values": {"volume_Å3_per_atom": 45.04, "density_g_per_cm3": 4.81, "formation_energy_eV_per_atom": -1.881, "band_gap_eV": 3.62, "least_direct_gap_eV": 3.64, "magnetic_order": "none"}, "measured": ["Measured at an unlisted temperature: a = 8.922 Å, b = 5.304 Å and c = 10.695 Å (Brackett et al., Journal of Physical Chemistry 67, 2132, 1963; COD 1527184). The relaxed volume is 6.8% larger. In the measured cell, the relaxed fractional coordinates put every atom within 0.13 Å of its measured place."], "notes_on_the_results": {"notes": ["Relaxed BaI₂: space group Pnma, 12 atoms in the primitive cell, 45.04 Å³ per atom, 4.81 g/cm³", "Neighbours: Ba has 9 I (7 at 3.55 to 3.69 and 2 at 4.24 Å). I1 has 5 Ba (1 at 3.63, 2 at 3.69 and 2 at 4.24 Å). I2 has 4 Ba (1 at 3.55, 2 at 3.56 and 1 at 3.63 Å).", "Formation energy: −1.881 eV per atom, from bcc Ba (space group Im-3m) and solid I₂ (space group Cmce).", "Magnetism: no moments survive from a start with parallel spins.", "Band gap (BEEF-vdW): 3.62 eV, indirect, from a point near k = (0.33, 0.22, 0) to Γ. The least direct gap is 3.64 eV, at Γ. Spin–orbit coupling, which is left out, may narrow this gap. In our tests on 207 iodides, pooled over methods from PBE and r²SCAN to hybrids and G₀W₀, it took 0.2 eV off the gap in the median, and up to 0.5. Here k is in the reciprocal axes of the conventional cell."]}, "run_times": {"this_calculation": ["VASP, BEEF-vdW single point (12 atoms, 8 k-points, spin-polarised, light settings): 89 s on 16 vCPUs (Intel Xeon).", "The learned potential PET-OMat, finite-difference Hessian to precondition DFT's relaxation, 2 runs (12 atoms): 11 s each on 4 vCPUs (AMD EPYC).", "VASP, BEEF-vdW relaxation, 2 runs (12 atoms): 6.2 min (8 k-points, 5 steps) and 6.8 min (54 k-points, 3 steps) on 16 vCPUs (AMD EPYC).", "VASP, BEEF-vdW single point with band energies (12 atoms, 24 k-points, bands at 72 k-points): 3.7 min on 16 vCPUs (AMD EPYC).", "Together these used 4.9 vCPU-hours."]}}